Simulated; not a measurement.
{"material": "amorphous Mg₀.₉Hf₀.₁O₀.₆₇N₀.₂₉ on GaN", "family": "amorphous insulators on GaN and silicon carbide", "design": {"channel": "GaN", "host": "Mg", "guest": "Hf", "share": 0.1, "nitrogen": 0.3}, "what": "one periodic stack of amorphous Mg₀.₉Hf₀.₁O₀.₆₇N₀.₂₉ and GaN(0001), with two interfaces", "formula": "Ga120Hf7Mg63H18N142O53", "method": "Quenched from the melt with the learned potential PET-MAD, and partly relaxed in r²SCAN with the channel's inner planes held. The barriers use this stack's line-up, HSE06 edges for the channel, and dielectric-dependent PBE0 edges for the vibrating glass. The channel is two mirrored halves, whose backs are capped with hydrogen and face each other across a gap.", "check_against_measurements": {"summary": "Barriers for holes were compared with 18 photoemission values from three groups, mostly of simple oxides on GaN. A change of insulator within one group's values was 0.63 eV off, against 1.03 eV for predicting no change, but among the metal oxides alone it was hardly better than predicting no change. Barriers for electrons failed the same check (1.6 eV off, no better than no change), and oxynitrides, the interface's own dipole and the other properties are unchecked.", "properties": {"barrier for holes": {"bar": "missed, with an error in a change of 0.63 eV, where 0.5 was allowed and predicting no change gives 1.03", "least_change_taken_as_resolved": "0.65 eV"}}, "failed": {"barrier for electrons": "an error in a change of 1.63 eV, against a bar of 0.50 and 1.60 for predicting no change"}}, "known_limit": "Against 12 measured cases on GaN and SiC, ten of this method's conduction edges were within about 0.8 eV, as often high as low. MgO's was about 3 eV too low, and that of an oxide of Al and Ti 1.5 eV too high. So a change in the barrier for electrons between insulators was no better than predicting none.", "caveats": ["By our own rule, a cell is partly crystallised if its cations' strongest Bragg peak is over half a perfect crystal's. Glassy ones have 0.15 to 0.4 of it, and some lie between.", "The hybrid's gaps of these glasses can miss those of real films by about 2 eV either way. Silica's is 9.9 eV against a measured 8.9 (Afanas'ev and Stesmans, 2000), and MgO's barriers on GaN are 2.3 eV for holes and 0.1 for electrons, against a measured 1.2 and 2.8 (Supardan and colleagues, 2019)."], "why_null": "On GaN, this method put the conduction edge about 3 eV too low for MgO, and 1.5 eV too high for an oxide of Al and Ti, so it gives no barrier for electrons for insulators like those.", "against_photoemission": "This very pair wasn't compared. In the check's MgO on GaN, the insulator's conduction edge over the channel's valence edge is 2.91 eV below one group's measured value, and the barrier for holes is 1.12 eV above one group's measured value. Nitrogen moves the valence edge, and this design may miss by another amount.", "quench_ps": 13.8, "partly_crystallised": false, "strongest_bragg_peak_of_the_cations": 0.223, "barriers_ev": {"electrons": null, "holes": -0.449}, "r2scan_gap_at_one_k_point_ev": 0.658, "largest_force_left_ev_angstrom": 0.956, "structure_from_learned_potential": {"lattice_angstrom": [[9.567, 5.524, 0.0], [-9.567, 5.524, 0.0], [0.0, 0.0, 48.343]], "sites_fractional": [["Ga", 0.9955, 0.4943, 0.5798], ["Ga", 0.1674, 0.8326, 0.5813], ["Ga", 0.9927, 0.9898, 0.5833], ["Ga", 0.1595, 0.3244, 0.5793], ["Ga", 0.3294, 0.665, 0.5853], ["Ga", 0.3293, 0.168, 0.5798], ["Ga", 0.5001, 0.4976, 0.5799], ["Ga", 0.6661, 0.8353, 0.574], ["Ga", 0.4982, 0.0073, 0.5848], ["Ga", 0.6645, 0.3328, 0.5801], ["Ga", 0.8362, 0.6686, 0.5725], ["Ga", 0.8293, 0.1629, 0.5815], ["N", 0.1658, 0.6637, 0.5681], ["N", 0.3323, 0.0002, 0.5677], ["N", 0.1584, 0.1581, 0.5668], ["N", 0.3312, 0.4989, 0.5685], ["N", 0.4967, 0.8334, 0.5692], ["N", 0.4991, 0.333, 0.5663], ["N", 0.6667, 0.6673, 0.5669], ["N", 0.8326, 0.9997, 0.5665], ["N", 0.6649, 0.1662, 0.5675], ["N", 0.8307, 0.4991, 0.5663], ["N", 0.0029, 0.8322, 0.5659], ["N", 0.9949, 0.3283, 0.5667], ["Ga", 0.1671, 0.6666, 0.5275], ["Ga", 0.3338, 0.0003, 0.5274], ["Ga", 0.1659, 0.1655, 0.5268], ["Ga", 0.3322, 0.5004, 0.5276], ["Ga", 0.4967, 0.8336, 0.5272], ["Ga", 0.4996, 0.3325, 0.5264], ["Ga", 0.665, 0.6655, 0.5249], ["Ga", 0.8358, 0.0024, 0.5261], ["Ga", 0.6661, 0.1656, 0.5273], ["Ga", 0.8331, 0.4977, 0.5255], ["Ga", 0.0033, 0.8361, 0.5257], ["Ga", 0.9993, 0.3323, 0.5266], ["N", 0.0, 0.5, 0.5134], ["N", 0.1667, 0.8333, 0.5134], ["N", 0.0, 0.0, 0.5134], ["N", 0.1667, 0.3333, 0.5134], ["N", 0.3333, 0.6667, 0.5134], ["N", 0.3333, 0.1667, 0.5134], ["N", 0.5, 0.5, 0.5134], ["N", 0.6667, 0.8333, 0.5134], ["N", 0.5, 0.0, 0.5134], ["N", 0.6667, 0.3333, 0.5134], ["N", 0.8333, 0.6667, 0.5134], ["N", 0.8333, 0.1667, 0.5134], ["Ga", 0.0, 0.5, 0.4729], ["Ga", 0.1667, 0.8333, 0.4729], ["Ga", 0.0, 0.0, 0.4729], ["Ga", 0.1667, 0.3333, 0.4729], ["Ga", 0.3333, 0.6667, 0.4729], ["Ga", 0.3333, 0.1667, 0.4729], ["Ga", 0.5, 0.5, 0.4729], ["Ga", 0.6667, 0.8333, 0.4729], ["Ga", 0.5, 0.0, 0.4729], ["Ga", 0.6667, 0.3333, 0.4729], ["Ga", 0.8333, 0.6667, 0.4729], ["Ga", 0.8333, 0.1667, 0.4729], ["N", 0.1667, 0.6667, 0.4597], ["N", 0.3333, 1.0, 0.4597], ["N", 0.1667, 0.1667, 0.4597], ["N", 0.3333, 0.5, 0.4597], ["N", 0.5, 0.8333, 0.4597], ["N", 0.5, 0.3333, 0.4597], ["N", 0.6667, 0.6667, 0.4597], ["N", 0.8333, 1.0, 0.4597], ["N", 0.6667, 0.1667, 0.4597], ["N", 0.8333, 0.5, 0.4597], ["N", 0.0, 0.8333, 0.4597], ["N", 1.0, 0.3333, 0.4597], ["Ga", 0.1667, 0.6667, 0.4192], ["Ga", 0.3333, 1.0, 0.4192], ["Ga", 0.1667, 0.1667, 0.4192], ["Ga", 0.3333, 0.5, 0.4192], ["Ga", 0.5, 0.8333, 0.4192], ["Ga", 0.5, 0.3333, 0.4192], ["Ga", 0.6667, 0.6667, 0.4192], ["Ga", 0.8333, 1.0, 0.4192], ["Ga", 0.6667, 0.1667, 0.4192], ["Ga", 0.8333, 0.5, 0.4192], ["Ga", 0.0, 0.8333, 0.4192], ["Ga", 1.0, 0.3333, 0.4192], ["N", 0.0, 0.5, 0.406], ["N", 0.1667, 0.8333, 0.406], ["N", 0.0, 0.0, 0.406], ["N", 0.1667, 0.3333, 0.406], ["N", 0.3333, 0.6667, 0.406], ["N", 0.3333, 0.1667, 0.406], ["N", 0.5, 0.5, 0.406], ["N", 0.6667, 0.8333, 0.406], ["N", 0.5, 0.0, 0.406], ["N", 0.6667, 0.3333, 0.406], ["N", 0.8333, 0.6667, 0.406], ["N", 0.8333, 0.1667, 0.406], ["Ga", 0.0, 0.5, 0.3655], ["Ga", 0.1667, 0.8333, 0.3655], ["Ga", 0.0, 0.0, 0.3655], ["Ga", 0.1667, 0.3333, 0.3655], ["Ga", 0.3333, 0.6667, 0.3655], ["Ga", 0.3333, 0.1667, 0.3655], ["Ga", 0.5, 0.5, 0.3655], ["Ga", 0.6667, 0.8333, 0.3655], ["Ga", 0.5, 0.0, 0.3655], ["Ga", 0.6667, 0.3333, 0.3655], ["Ga", 0.8333, 0.6667, 0.3655], ["Ga", 0.8333, 0.1667, 0.3655], ["N", 0.1667, 0.6667, 0.3522], ["N", 0.3333, 1.0, 0.3522], ["N", 0.1667, 0.1667, 0.3522], ["N", 0.3333, 0.5, 0.3522], ["N", 0.5, 0.8333, 0.3522], ["N", 0.5, 0.3333, 0.3522], ["N", 0.6667, 0.6667, 0.3522], ["N", 0.8333, 1.0, 0.3522], ["N", 0.6667, 0.1667, 0.3522], ["N", 0.8333, 0.5, 0.3522], ["N", 0.0, 0.8333, 0.3522], ["N", 1.0, 0.3333, 0.3522], ["H", 0.3333, 1.0, 0.3311], ["H", 0.1667, 0.1667, 0.3311], ["H", 0.3333, 0.5, 0.3311], ["H", 0.5, 0.8333, 0.3311], ["H", 0.6667, 0.6667, 0.3311], ["H", 0.6667, 0.1667, 0.3311], ["H", 0.8333, 0.5, 0.3311], ["H", 0.0, 0.8333, 0.3311], ["H", 1.0, 0.3333, 0.3311], ["Ga", 0.0027, 0.5036, 0.0008], ["Ga", 0.1641, 0.8329, 0.9973], ["Ga", 0.9921, 0.9928, 0.9961], ["Ga", 0.1767, 0.336, 0.0018], ["Ga", 0.3382, 0.6674, 0.0027], ["Ga", 0.3341, 0.1686, 0.9997], ["Ga", 0.5165, 0.4988, 0.0013], ["Ga", 0.6656, 0.8388, 0.0089], ["Ga", 0.5004, 0.0083, 0.9975], ["Ga", 0.6659, 0.3504, 0.0015], ["Ga", 0.8164, 0.6489, 1.0], ["Ga", 0.8366, 0.1757, 0.9994], ["N", 0.1697, 0.6703, 0.0128], ["N", 0.3304, 0.9981, 0.0126], ["N", 0.159, 0.1573, 0.0119], ["N", 0.3461, 0.502, 0.0142], ["N", 0.5018, 0.844, 0.0144], ["N", 0.494, 0.3284, 0.0163], ["N", 0.6677, 0.6741, 0.0151], ["N", 0.8355, 0.0062, 0.0122], ["N", 0.6683, 0.1764, 0.0115], ["N", 0.8403, 0.5017, 0.0157], ["N", 0.9898, 0.8254, 0.0103], ["N", 0.006, 0.3371, 0.0131], ["Ga", 0.1661, 0.6676, 0.0535], ["Ga", 0.3329, 0.9996, 0.0529], ["Ga", 0.166, 0.1647, 0.053], ["Ga", 0.3352, 0.4998, 0.0542], ["Ga", 0.4983, 0.8352, 0.055], ["Ga", 0.4987, 0.3319, 0.0553], ["Ga", 0.6667, 0.6655, 0.0555], ["Ga", 0.8372, 0.0036, 0.0542], ["Ga", 0.6663, 0.1678, 0.0529], ["Ga", 0.8345, 0.5, 0.055], ["Ga", 0.999, 0.8324, 0.0523], ["Ga", 0.0009, 0.3344, 0.0536], ["N", 0.0, 0.5, 0.067], ["N", 0.1667, 0.8333, 0.067], ["N", 0.0, 0.0, 0.067], ["N", 0.1667, 0.3333, 0.067], ["N", 0.3333, 0.6667, 0.067], ["N", 0.3333, 0.1667, 0.067], ["N", 0.5, 0.5, 0.067], ["N", 0.6667, 0.8333, 0.067], ["N", 0.5, 0.0, 0.067], ["N", 0.6667, 0.3333, 0.067], ["N", 0.8333, 0.6667, 0.067], ["N", 0.8333, 0.1667, 0.067], ["Ga", 0.0, 0.5, 0.1074], ["Ga", 0.1667, 0.8333, 0.1074], ["Ga", 0.0, 0.0, 0.1074], ["Ga", 0.1667, 0.3333, 0.1074], ["Ga", 0.3333, 0.6667, 0.1074], ["Ga", 0.3333, 0.1667, 0.1074], ["Ga", 0.5, 0.5, 0.1074], ["Ga", 0.6667, 0.8333, 0.1074], ["Ga", 0.5, 0.0, 0.1074], ["Ga", 0.6667, 0.3333, 0.1074], ["Ga", 0.8333, 0.6667, 0.1074], ["Ga", 0.8333, 0.1667, 0.1074], ["N", 0.1667, 0.6667, 0.1207], ["N", 0.3333, 1.0, 0.1207], ["N", 0.1667, 0.1667, 0.1207], ["N", 0.3333, 0.5, 0.1207], ["N", 0.5, 0.8333, 0.1207], ["N", 0.5, 0.3333, 0.1207], ["N", 0.6667, 0.6667, 0.1207], ["N", 0.8333, 1.0, 0.1207], ["N", 0.6667, 0.1667, 0.1207], ["N", 0.8333, 0.5, 0.1207], ["N", 0.0, 0.8333, 0.1207], ["N", 1.0, 0.3333, 0.1207], ["Ga", 0.1667, 0.6667, 0.1612], ["Ga", 0.3333, 1.0, 0.1612], ["Ga", 0.1667, 0.1667, 0.1612], ["Ga", 0.3333, 0.5, 0.1612], ["Ga", 0.5, 0.8333, 0.1612], ["Ga", 0.5, 0.3333, 0.1612], ["Ga", 0.6667, 0.6667, 0.1612], ["Ga", 0.8333, 1.0, 0.1612], ["Ga", 0.6667, 0.1667, 0.1612], ["Ga", 0.8333, 0.5, 0.1612], ["Ga", 0.0, 0.8333, 0.1612], ["Ga", 1.0, 0.3333, 0.1612], ["N", 0.0, 0.5, 0.1744], ["N", 0.1667, 0.8333, 0.1744], ["N", 0.0, 0.0, 0.1744], ["N", 0.1667, 0.3333, 0.1744], ["N", 0.3333, 0.6667, 0.1744], ["N", 0.3333, 0.1667, 0.1744], ["N", 0.5, 0.5, 0.1744], ["N", 0.6667, 0.8333, 0.1744], ["N", 0.5, 0.0, 0.1744], ["N", 0.6667, 0.3333, 0.1744], ["N", 0.8333, 0.6667, 0.1744], ["N", 0.8333, 0.1667, 0.1744], ["Ga", 0.0, 0.5, 0.2149], ["Ga", 0.1667, 0.8333, 0.2149], ["Ga", 0.0, 0.0, 0.2149], ["Ga", 0.1667, 0.3333, 0.2149], ["Ga", 0.3333, 0.6667, 0.2149], ["Ga", 0.3333, 0.1667, 0.2149], ["Ga", 0.5, 0.5, 0.2149], ["Ga", 0.6667, 0.8333, 0.2149], ["Ga", 0.5, 0.0, 0.2149], ["Ga", 0.6667, 0.3333, 0.2149], ["Ga", 0.8333, 0.6667, 0.2149], ["Ga", 0.8333, 0.1667, 0.2149], ["N", 0.1667, 0.6667, 0.2281], ["N", 0.3333, 1.0, 0.2281], ["N", 0.1667, 0.1667, 0.2281], ["N", 0.3333, 0.5, 0.2281], ["N", 0.5, 0.8333, 0.2281], ["N", 0.5, 0.3333, 0.2281], ["N", 0.6667, 0.6667, 0.2281], ["N", 0.8333, 1.0, 0.2281], ["N", 0.6667, 0.1667, 0.2281], ["N", 0.8333, 0.5, 0.2281], ["N", 0.0, 0.8333, 0.2281], ["N", 1.0, 0.3333, 0.2281], ["H", 0.3333, 1.0, 0.2492], ["H", 0.1667, 0.1667, 0.2492], ["H", 0.3333, 0.5, 0.2492], ["H", 0.5, 0.8333, 0.2492], ["H", 0.6667, 0.6667, 0.2492], ["H", 0.6667, 0.1667, 0.2492], ["H", 0.8333, 0.5, 0.2492], ["H", 0.0, 0.8333, 0.2492], ["H", 1.0, 0.3333, 0.2492], ["O", 0.6514, 0.5089, 0.7786], ["Mg", 0.4503, 0.9375, 0.7912], ["Mg", 0.339, 0.527, 0.9432], ["Mg", 0.9932, 0.3175, 0.6373], ["Mg", 0.815, 0.4983, 0.9448], ["O", 0.1177, 0.6039, 0.7574], ["Mg", 0.492, 0.5647, 0.8931], ["Mg", 0.499, 0.5337, 0.7939], ["Mg", 0.9931, 0.6135, 0.8742], ["O", 0.1672, 0.8285, 0.6196], ["Mg", 0.1671, 0.3411, 0.7865], ["Mg", 0.2533, 0.3563, 0.838], ["O", 0.9951, 0.6538, 0.662], ["N", 0.9465, 0.6001, 0.8308], ["Mg", 0.5964, 0.4296, 0.8505], ["Mg", 0.8412, 0.9917, 0.6443], ["Hf", 0.1071, 0.038, 0.6978], ["O", 0.8421, 0.9082, 0.7997], ["N", 0.105, 0.2084, 0.8644], ["Hf", 0.1248, 0.0386, 0.8741], ["Mg", 0.9025, 0.1388, 0.853], ["N", 0.9814, 0.1581, 0.6704], ["Mg", 0.3228, 0.017, 0.6348], ["O", 0.3967, 0.4925, 0.6671], ["O", 0.4707, 0.2388, 0.6731], ["O", 0.4415, 0.8501, 0.8624], ["N", 0.964, 0.4063, 0.8781], ["O", 0.0588, 0.2376, 0.921], ["Mg", 0.2313, 0.237, 0.9363], ["Mg", 0.6485, 0.1899, 0.8252], ["O", 0.6497, 0.5933, 0.8722], ["Mg", 0.1381, 0.3389, 0.6852], ["Mg", 0.5071, 0.3338, 0.636], ["Mg", 0.4492, 0.6529, 0.7315], ["O", 0.6416, 0.2872, 0.8578], ["Mg", 0.6816, 0.1618, 0.9407], ["Mg", 0.4073, 0.359, 0.6912], ["N", 0.105, 0.8979, 0.7788], ["N", 0.654, 0.0111, 0.7858], ["O", 0.3979, 0.2124, 0.7671], ["N", 0.1615, 0.8491, 0.9576], ["N", 0.6504, 0.7464, 0.7365], ["O", 0.4375, 0.3854, 0.8257], ["O", 0.6966, 0.5277, 0.6654], ["Mg", 0.8819, 0.0804, 0.9313], ["Mg", 0.3232, 0.6209, 0.6703], ["O", 0.537, 0.7176, 0.8093], ["Mg", 0.3449, 0.9318, 0.8428], ["O", 0.9736, 0.4771, 0.6174], ["O", 0.8247, 0.153, 0.6197], ["O", 0.977, 0.9874, 0.7378], ["Mg", 0.9829, 0.1763, 0.7307], ["Mg", 0.8406, 0.2093, 0.6915], ["Mg", 0.2872, 0.015, 0.7568], ["O", 0.2916, 0.7772, 0.8129], ["Hf", 0.3343, 0.0225, 0.9426], ["O", 0.9482, 0.9632, 0.956], ["O", 0.8503, 0.1881, 0.961], ["Mg", 0.8295, 0.199, 0.7853], ["O", 0.6512, 0.823, 0.6493], ["Mg", 0.859, 0.6665, 0.6876], ["Hf", 0.1196, 0.3756, 0.8888], ["N", 0.3625, 0.1935, 0.9614], ["Mg", 0.508, 0.8463, 0.6322], ["O", 0.996, 0.2084, 0.7697], ["Mg", 0.3564, 0.3372, 0.7447], ["O", 0.4056, 0.9244, 0.7526], ["O", 0.1754, 0.9423, 0.8462], ["O", 0.7814, 0.3121, 0.6681], ["O", 0.671, 0.3454, 0.618], ["Mg", 0.9244, 0.4704, 0.7455], ["O", 0.1529, 0.3127, 0.6178], ["Mg", 0.6892, 0.5886, 0.7398], ["O", 0.7544, 0.9398, 0.8574], ["Mg", 0.2542, 0.783, 0.7304], ["O", 0.9143, 0.8637, 0.6859], ["N", 0.6684, 0.4964, 0.9738], ["O", 0.9433, 0.8904, 0.8905], ["O", 0.3299, 0.1843, 0.6179], ["Mg", 0.0986, 0.7885, 0.8132], ["O", 0.5374, 0.4124, 0.723], ["N", 0.9684, 0.9547, 0.6203], ["N", 0.206, 0.0437, 0.9126], ["O", 0.1716, 0.7441, 0.8965], ["Hf", 0.0194, 0.8675, 0.9293], ["O", 0.7776, 0.0684, 0.7205], ["O", 0.4492, 0.0821, 0.8165], ["O", 0.7364, 0.0966, 0.907], ["Mg", 0.5998, 0.6255, 0.6514], ["O", 0.6806, 0.3263, 0.9258], ["Mg", 0.6865, 0.9116, 0.8196], ["N", 0.8781, 0.6017, 0.7252], ["Mg", 0.6539, 0.3546, 0.6935], ["Mg", 0.3257, 0.4752, 0.6285], ["Mg", 0.3607, 0.1971, 0.8067], ["Mg", 0.1082, 0.6551, 0.9349], ["Mg", 0.0365, 0.3613, 0.9488], ["Hf", 0.0212, 0.0234, 0.7815], ["Mg", 0.0303, 0.8451, 0.6448], ["Mg", 0.7833, 0.7809, 0.8656], ["Mg", 0.9848, 0.432, 0.8335], ["Mg", 0.5301, 0.3637, 0.9414], ["Mg", 0.0464, 0.55, 0.6914], ["Mg", 0.4998, 0.8349, 0.9462], ["N", 0.2887, 0.651, 0.7087], ["N", 0.2137, 0.2506, 0.7124], ["Mg", 0.6782, 0.8408, 0.7722], ["O", 0.3758, 0.678, 0.9666], ["N", 0.4991, 0.0162, 0.6237], ["O", 0.9833, 0.5002, 0.962], ["N", 0.5061, 0.0086, 0.9579], ["Mg", 0.5975, 0.3155, 0.7552], ["Mg", 0.4102, 0.0944, 0.7025], ["Mg", 0.754, 0.2907, 0.8886], ["Mg", 0.1348, 0.1381, 0.6353], ["O", 0.9289, 0.6611, 0.9229], ["Mg", 0.6123, 0.0422, 0.7422], ["O", 0.8463, 0.2294, 0.8259], ["O", 0.1231, 0.4802, 0.6627], ["N", 0.328, 0.4945, 0.7637], ["O", 0.4075, 0.4199, 0.9225], ["N", 0.3085, 0.5337, 0.8691], ["Mg", 0.677, 0.1854, 0.6352], ["Mg", 0.7909, 0.8984, 0.7128], ["Mg", 0.0116, 0.8086, 0.7406], ["N", 0.3317, 0.6626, 0.6249], ["Mg", 0.1806, 0.4905, 0.7358], ["Mg", 0.2363, 0.6155, 0.787], ["Mg", 0.3791, 0.6761, 0.8338], ["O", 0.1749, 0.4663, 0.8164], ["O", 0.1859, 0.024, 0.6613], ["O", 0.5932, 0.1922, 0.7226], ["O", 0.1729, 0.1855, 0.8051], ["Mg", 0.6187, 0.9241, 0.8855], ["Hf", 0.3246, 0.6975, 0.8911], ["Mg", 0.8275, 0.4786, 0.6434], ["N", 0.5051, 0.749, 0.9114], ["Mg", 0.8141, 0.5227, 0.7971], ["O", 0.9969, 0.3712, 0.717], ["O", 0.5095, 0.5002, 0.6179], ["N", 0.2098, 0.9471, 0.7176], ["Mg", 0.1339, 0.641, 0.6343], ["O", 0.7894, 0.3545, 0.7753], ["O", 0.1996, 0.3597, 0.9647], ["O", 0.1875, 0.5305, 0.9217]]}, "structure_after_r2scan": {"lattice_angstrom": [[9.567, 5.524, 0.0], [-9.567, 5.524, 0.0], [0.0, 0.0, 48.343]], "sites_fractional": [["Ga", 0.9961, 0.496, 0.5796], ["Ga", 0.1676, 0.8334, 0.5811], ["Ga", 0.9942, 0.9922, 0.5825], ["Ga", 0.1591, 0.3255, 0.579], ["Ga", 0.3291, 0.6666, 0.5846], ["Ga", 0.3291, 0.1692, 0.5797], ["Ga", 0.5007, 0.4989, 0.5783], ["Ga", 0.6699, 0.8344, 0.5857], ["Ga", 0.4995, 0.0094, 0.5845], ["Ga", 0.6647, 0.3347, 0.5795], ["Ga", 0.836, 0.6707, 0.5732], ["Ga", 0.8289, 0.1636, 0.5804], ["N", 0.1653, 0.665, 0.5678], ["N", 0.3326, 0.0016, 0.5677], ["N", 0.1601, 0.161, 0.5664], ["N", 0.3303, 0.4995, 0.5681], ["N", 0.5014, 0.8352, 0.5709], ["N", 0.4988, 0.3327, 0.5659], ["N", 0.6677, 0.6715, 0.5678], ["N", 0.828, 0.9961, 0.5679], ["N", 0.6648, 0.1684, 0.5672], ["N", 0.8314, 0.5009, 0.5662], ["N", 0.0039, 0.833, 0.5658], ["N", 0.9953, 0.3301, 0.5665], ["Ga", 0.1675, 0.667, 0.5275], ["Ga", 0.3342, 0.0004, 0.5275], ["Ga", 0.1657, 0.1656, 0.5267], ["Ga", 0.3318, 0.5006, 0.5274], ["Ga", 0.5007, 0.8341, 0.5291], ["Ga", 0.4995, 0.3324, 0.5262], ["Ga", 0.6654, 0.6687, 0.5263], ["Ga", 0.8321, 0.9989, 0.5277], ["Ga", 0.6658, 0.1656, 0.5272], ["Ga", 0.8332, 0.4986, 0.5257], ["Ga", 0.0032, 0.8359, 0.5259], ["Ga", 0.9991, 0.3323, 0.5266], ["N", 0.0, 0.5, 0.5134], ["N", 0.1667, 0.8333, 0.5134], ["N", 0.0, 0.0, 0.5134], ["N", 0.1667, 0.3333, 0.5134], ["N", 0.3333, 0.6667, 0.5134], ["N", 0.3333, 0.1667, 0.5134], ["N", 0.5, 0.5, 0.5134], ["N", 0.6667, 0.8333, 0.5134], ["N", 0.5, 0.0, 0.5134], ["N", 0.6667, 0.3333, 0.5134], ["N", 0.8333, 0.6667, 0.5134], ["N", 0.8333, 0.1667, 0.5134], ["Ga", 0.0, 0.5, 0.4729], ["Ga", 0.1667, 0.8333, 0.4729], ["Ga", 0.0, 0.0, 0.4729], ["Ga", 0.1667, 0.3333, 0.4729], ["Ga", 0.3333, 0.6667, 0.4729], ["Ga", 0.3333, 0.1667, 0.4729], ["Ga", 0.5, 0.5, 0.4729], ["Ga", 0.6667, 0.8333, 0.4729], ["Ga", 0.5, 0.0, 0.4729], ["Ga", 0.6667, 0.3333, 0.4729], ["Ga", 0.8333, 0.6667, 0.4729], ["Ga", 0.8333, 0.1667, 0.4729], ["N", 0.1667, 0.6667, 0.4597], ["N", 0.3333, 1.0, 0.4597], ["N", 0.1667, 0.1667, 0.4597], ["N", 0.3333, 0.5, 0.4597], ["N", 0.5, 0.8333, 0.4597], ["N", 0.5, 0.3333, 0.4597], ["N", 0.6667, 0.6667, 0.4597], ["N", 0.8333, 1.0, 0.4597], ["N", 0.6667, 0.1667, 0.4597], ["N", 0.8333, 0.5, 0.4597], ["N", 0.0, 0.8333, 0.4597], ["N", 1.0, 0.3333, 0.4597], ["Ga", 0.1667, 0.6667, 0.4192], ["Ga", 0.3333, 1.0, 0.4192], ["Ga", 0.1667, 0.1667, 0.4192], ["Ga", 0.3333, 0.5, 0.4192], ["Ga", 0.5, 0.8333, 0.4192], ["Ga", 0.5, 0.3333, 0.4192], ["Ga", 0.6667, 0.6667, 0.4192], ["Ga", 0.8333, 1.0, 0.4192], ["Ga", 0.6667, 0.1667, 0.4192], ["Ga", 0.8333, 0.5, 0.4192], ["Ga", 0.0, 0.8333, 0.4192], ["Ga", 1.0, 0.3333, 0.4192], ["N", 0.0, 0.5, 0.406], ["N", 0.1667, 0.8333, 0.406], ["N", 0.0, 0.0, 0.406], ["N", 0.1667, 0.3333, 0.406], ["N", 0.3333, 0.6667, 0.406], ["N", 0.3333, 0.1667, 0.406], ["N", 0.5, 0.5, 0.406], ["N", 0.6667, 0.8333, 0.406], ["N", 0.5, 0.0, 0.406], ["N", 0.6667, 0.3333, 0.406], ["N", 0.8333, 0.6667, 0.406], ["N", 0.8333, 0.1667, 0.406], ["Ga", 0.0, 0.5, 0.3655], ["Ga", 0.1667, 0.8333, 0.3655], ["Ga", 0.0, 0.0, 0.3655], ["Ga", 0.1667, 0.3333, 0.3655], ["Ga", 0.3333, 0.6667, 0.3655], ["Ga", 0.3333, 0.1667, 0.3655], ["Ga", 0.5, 0.5, 0.3655], ["Ga", 0.6667, 0.8333, 0.3655], ["Ga", 0.5, 0.0, 0.3655], ["Ga", 0.6667, 0.3333, 0.3655], ["Ga", 0.8333, 0.6667, 0.3655], ["Ga", 0.8333, 0.1667, 0.3655], ["N", 0.1667, 0.6667, 0.3522], ["N", 0.3333, 1.0, 0.3522], ["N", 0.1667, 0.1667, 0.3522], ["N", 0.3333, 0.5, 0.3522], ["N", 0.5, 0.8333, 0.3522], ["N", 0.5, 0.3333, 0.3522], ["N", 0.6667, 0.6667, 0.3522], ["N", 0.8333, 1.0, 0.3522], ["N", 0.6667, 0.1667, 0.3522], ["N", 0.8333, 0.5, 0.3522], ["N", 0.0, 0.8333, 0.3522], ["N", 1.0, 0.3333, 0.3522], ["H", 0.3333, 1.0, 0.3311], ["H", 0.1667, 0.1667, 0.3311], ["H", 0.3333, 0.5, 0.3311], ["H", 0.5, 0.8333, 0.3311], ["H", 0.6667, 0.6667, 0.3311], ["H", 0.6667, 0.1667, 0.3311], ["H", 0.8333, 0.5, 0.3311], ["H", 0.0, 0.8333, 0.3311], ["H", 1.0, 0.3333, 0.3311], ["Ga", 0.0045, 0.5022, 0.0002], ["Ga", 0.1663, 0.832, 0.9968], ["Ga", 0.9916, 0.9909, 0.9964], ["Ga", 0.1776, 0.3349, 0.0017], ["Ga", 0.3485, 0.6663, 0.0019], ["Ga", 0.3358, 0.1678, 0.9995], ["Ga", 0.5155, 0.5005, 0.0003], ["Ga", 0.6618, 0.8337, 0.007], ["Ga", 0.5008, 0.0054, 0.9975], ["Ga", 0.6665, 0.3508, 0.0011], ["Ga", 0.8165, 0.647, 0.9995], ["Ga", 0.8377, 0.1743, 0.9991], ["N", 0.1761, 0.6686, 0.0114], ["N", 0.3312, 0.9973, 0.0126], ["N", 0.1597, 0.1562, 0.0118], ["N", 0.3447, 0.4985, 0.0149], ["N", 0.5021, 0.844, 0.0152], ["N", 0.4953, 0.3301, 0.0159], ["N", 0.6686, 0.6721, 0.015], ["N", 0.8333, 0.0025, 0.0119], ["N", 0.6692, 0.1765, 0.0111], ["N", 0.8428, 0.5014, 0.0155], ["N", 0.9913, 0.8238, 0.0102], ["N", 0.007, 0.3359, 0.0131], ["Ga", 0.1677, 0.6676, 0.0528], ["Ga", 0.3332, 0.9996, 0.0528], ["Ga", 0.166, 0.1646, 0.0528], ["Ga", 0.335, 0.4994, 0.0543], ["Ga", 0.4987, 0.8354, 0.055], ["Ga", 0.4987, 0.3324, 0.0549], ["Ga", 0.6667, 0.6656, 0.0551], ["Ga", 0.8359, 0.0024, 0.0537], ["Ga", 0.6662, 0.168, 0.0525], ["Ga", 0.8347, 0.5, 0.0547], ["Ga", 0.9989, 0.8319, 0.0521], ["Ga", 0.0011, 0.3343, 0.0534], ["N", 0.0, 0.5, 0.067], ["N", 0.1667, 0.8333, 0.067], ["N", 0.0, 0.0, 0.067], ["N", 0.1667, 0.3333, 0.067], ["N", 0.3333, 0.6667, 0.067], ["N", 0.3333, 0.1667, 0.067], ["N", 0.5, 0.5, 0.067], ["N", 0.6667, 0.8333, 0.067], ["N", 0.5, 0.0, 0.067], ["N", 0.6667, 0.3333, 0.067], ["N", 0.8333, 0.6667, 0.067], ["N", 0.8333, 0.1667, 0.067], ["Ga", 0.0, 0.5, 0.1074], ["Ga", 0.1667, 0.8333, 0.1074], ["Ga", 0.0, 0.0, 0.1074], ["Ga", 0.1667, 0.3333, 0.1074], ["Ga", 0.3333, 0.6667, 0.1074], ["Ga", 0.3333, 0.1667, 0.1074], ["Ga", 0.5, 0.5, 0.1074], ["Ga", 0.6667, 0.8333, 0.1074], ["Ga", 0.5, 0.0, 0.1074], ["Ga", 0.6667, 0.3333, 0.1074], ["Ga", 0.8333, 0.6667, 0.1074], ["Ga", 0.8333, 0.1667, 0.1074], ["N", 0.1667, 0.6667, 0.1207], ["N", 0.3333, 1.0, 0.1207], ["N", 0.1667, 0.1667, 0.1207], ["N", 0.3333, 0.5, 0.1207], ["N", 0.5, 0.8333, 0.1207], ["N", 0.5, 0.3333, 0.1207], ["N", 0.6667, 0.6667, 0.1207], ["N", 0.8333, 1.0, 0.1207], ["N", 0.6667, 0.1667, 0.1207], ["N", 0.8333, 0.5, 0.1207], ["N", 0.0, 0.8333, 0.1207], ["N", 1.0, 0.3333, 0.1207], ["Ga", 0.1667, 0.6667, 0.1612], ["Ga", 0.3333, 1.0, 0.1612], ["Ga", 0.1667, 0.1667, 0.1612], ["Ga", 0.3333, 0.5, 0.1612], ["Ga", 0.5, 0.8333, 0.1612], ["Ga", 0.5, 0.3333, 0.1612], ["Ga", 0.6667, 0.6667, 0.1612], ["Ga", 0.8333, 1.0, 0.1612], ["Ga", 0.6667, 0.1667, 0.1612], ["Ga", 0.8333, 0.5, 0.1612], ["Ga", 0.0, 0.8333, 0.1612], ["Ga", 1.0, 0.3333, 0.1612], ["N", 0.0, 0.5, 0.1744], ["N", 0.1667, 0.8333, 0.1744], ["N", 0.0, 0.0, 0.1744], ["N", 0.1667, 0.3333, 0.1744], ["N", 0.3333, 0.6667, 0.1744], ["N", 0.3333, 0.1667, 0.1744], ["N", 0.5, 0.5, 0.1744], ["N", 0.6667, 0.8333, 0.1744], ["N", 0.5, 0.0, 0.1744], ["N", 0.6667, 0.3333, 0.1744], ["N", 0.8333, 0.6667, 0.1744], ["N", 0.8333, 0.1667, 0.1744], ["Ga", 0.0, 0.5, 0.2149], ["Ga", 0.1667, 0.8333, 0.2149], ["Ga", 0.0, 0.0, 0.2149], ["Ga", 0.1667, 0.3333, 0.2149], ["Ga", 0.3333, 0.6667, 0.2149], ["Ga", 0.3333, 0.1667, 0.2149], ["Ga", 0.5, 0.5, 0.2149], ["Ga", 0.6667, 0.8333, 0.2149], ["Ga", 0.5, 0.0, 0.2149], ["Ga", 0.6667, 0.3333, 0.2149], ["Ga", 0.8333, 0.6667, 0.2149], ["Ga", 0.8333, 0.1667, 0.2149], ["N", 0.1667, 0.6667, 0.2281], ["N", 0.3333, 1.0, 0.2281], ["N", 0.1667, 0.1667, 0.2281], ["N", 0.3333, 0.5, 0.2281], ["N", 0.5, 0.8333, 0.2281], ["N", 0.5, 0.3333, 0.2281], ["N", 0.6667, 0.6667, 0.2281], ["N", 0.8333, 1.0, 0.2281], ["N", 0.6667, 0.1667, 0.2281], ["N", 0.8333, 0.5, 0.2281], ["N", 0.0, 0.8333, 0.2281], ["N", 1.0, 0.3333, 0.2281], ["H", 0.3333, 1.0, 0.2492], ["H", 0.1667, 0.1667, 0.2492], ["H", 0.3333, 0.5, 0.2492], ["H", 0.5, 0.8333, 0.2492], ["H", 0.6667, 0.6667, 0.2492], ["H", 0.6667, 0.1667, 0.2492], ["H", 0.8333, 0.5, 0.2492], ["H", 0.0, 0.8333, 0.2492], ["H", 1.0, 0.3333, 0.2492], ["O", 0.6565, 0.4966, 0.7785], ["Mg", 0.4455, 0.9312, 0.7911], ["Mg", 0.3546, 0.53, 0.9426], ["Mg", 0.9925, 0.3226, 0.637], ["Mg", 0.8167, 0.4929, 0.9443], ["O", 0.1039, 0.602, 0.7555], ["Mg", 0.4923, 0.5527, 0.8918], ["Mg", 0.5056, 0.5278, 0.7931], ["Mg", 0.9979, 0.6099, 0.8725], ["O", 0.1693, 0.8308, 0.6193], ["Mg", 0.1714, 0.3402, 0.7858], ["Mg", 0.2588, 0.348, 0.8375], ["O", 0.9881, 0.6567, 0.6606], ["N", 0.9478, 0.5883, 0.8301], ["Mg", 0.6018, 0.4182, 0.8502], ["Mg", 0.8439, 0.0069, 0.6394], ["Hf", 0.1104, 0.0303, 0.6994], ["O", 0.8615, 0.9409, 0.806], ["N", 0.1058, 0.1965, 0.8628], ["Hf", 0.1273, 0.0298, 0.8745], ["Mg", 0.9199, 0.097, 0.84], ["N", 0.9689, 0.1616, 0.6675], ["Mg", 0.3204, 0.0196, 0.6349], ["O", 0.4082, 0.5044, 0.6645], ["O", 0.483, 0.255, 0.6729], ["O", 0.4471, 0.8427, 0.8613], ["N", 0.9715, 0.4096, 0.8794], ["O", 0.0646, 0.2343, 0.9212], ["Mg", 0.2373, 0.2353, 0.9363], ["Mg", 0.6476, 0.169, 0.8253], ["O", 0.6539, 0.5808, 0.8724], ["Mg", 0.1241, 0.3293, 0.6853], ["Mg", 0.5048, 0.3364, 0.6353], ["Mg", 0.4717, 0.6482, 0.7338], ["O", 0.6442, 0.2731, 0.8576], ["Mg", 0.6839, 0.1565, 0.9415], ["Mg", 0.4131, 0.3733, 0.6898], ["N", 0.0978, 0.8815, 0.7781], ["N", 0.6498, 0.0053, 0.7896], ["O", 0.3944, 0.2059, 0.7653], ["N", 0.1668, 0.8464, 0.9572], ["N", 0.6721, 0.7487, 0.7419], ["O", 0.4437, 0.3793, 0.8252], ["O", 0.6995, 0.5426, 0.6632], ["Mg", 0.886, 0.0794, 0.931], ["Mg", 0.3183, 0.6147, 0.6709], ["O", 0.5409, 0.7061, 0.8101], ["Mg", 0.343, 0.9213, 0.8426], ["O", 0.9739, 0.4815, 0.6171], ["O", 0.8231, 0.1617, 0.6185], ["O", 0.9939, 0.0068, 0.7381], ["Mg", 0.9885, 0.1834, 0.7318], ["Mg", 0.8323, 0.1984, 0.691], ["Mg", 0.2828, 0.0057, 0.7561], ["O", 0.2893, 0.7687, 0.8122], ["Hf", 0.3379, 0.0176, 0.9422], ["O", 0.9487, 0.9601, 0.9565], ["O", 0.8571, 0.1887, 0.961], ["Mg", 0.8307, 0.1883, 0.7869], ["O", 0.6579, 0.8239, 0.6291], ["Mg", 0.8578, 0.6732, 0.687], ["Hf", 0.1176, 0.3627, 0.8876], ["N", 0.3667, 0.1883, 0.9613], ["Mg", 0.4933, 0.8459, 0.6295], ["O", 0.9971, 0.2081, 0.7707], ["Mg", 0.3519, 0.3329, 0.7433], ["O", 0.4156, 0.9328, 0.7524], ["O", 0.1704, 0.9279, 0.8466], ["O", 0.7984, 0.3335, 0.6691], ["O", 0.6701, 0.3493, 0.6175], ["Mg", 0.9146, 0.4403, 0.7441], ["O", 0.1518, 0.3157, 0.6175], ["Mg", 0.7022, 0.5863, 0.7408], ["O", 0.7562, 0.9271, 0.8587], ["Mg", 0.3098, 0.8202, 0.7215], ["O", 0.9119, 0.8669, 0.6878], ["N", 0.6712, 0.4945, 0.9731], ["O", 0.9468, 0.8854, 0.8914], ["O", 0.3283, 0.1862, 0.6177], ["Mg", 0.0939, 0.7804, 0.8139], ["O", 0.5376, 0.4207, 0.7228], ["N", 0.9733, 0.9588, 0.6195], ["N", 0.2099, 0.0395, 0.9128], ["O", 0.1745, 0.7374, 0.8949], ["Hf", 0.0207, 0.8652, 0.93], ["O", 0.7802, 0.0687, 0.722], ["O", 0.4448, 0.0744, 0.8167], ["O", 0.7324, 0.0845, 0.9089], ["Mg", 0.6026, 0.6307, 0.646], ["O", 0.6827, 0.3187, 0.9259], ["Mg", 0.6623, 0.8945, 0.8238], ["N", 0.8666, 0.5665, 0.7208], ["Mg", 0.6662, 0.3757, 0.6947], ["Mg", 0.3265, 0.4781, 0.6272], ["Mg", 0.3664, 0.194, 0.8055], ["Mg", 0.1064, 0.6503, 0.9329], ["Mg", 0.0459, 0.3635, 0.9481], ["Hf", 0.0258, 0.0179, 0.7809], ["Mg", 0.0315, 0.8485, 0.6439], ["Mg", 0.7848, 0.771, 0.8671], ["Mg", 0.9844, 0.4193, 0.8347], ["Mg", 0.5342, 0.3589, 0.9411], ["Mg", 0.9828, 0.5065, 0.6877], ["Mg", 0.5179, 0.8318, 0.9455], ["N", 0.3376, 0.6696, 0.7094], ["N", 0.2193, 0.2495, 0.7097], ["Mg", 0.6817, 0.8416, 0.7767], ["O", 0.4473, 0.676, 0.9701], ["N", 0.4995, 0.0241, 0.624], ["O", 0.9863, 0.4979, 0.9615], ["N", 0.5073, 0.9973, 0.9581], ["Mg", 0.5971, 0.3131, 0.7554], ["Mg", 0.4223, 0.1208, 0.7031], ["Mg", 0.7609, 0.2793, 0.888], ["Mg", 0.1338, 0.1409, 0.6359], ["O", 0.9302, 0.6609, 0.924], ["Mg", 0.62, 0.0512, 0.7436], ["O", 0.8527, 0.2205, 0.8269], ["O", 0.1192, 0.4841, 0.6646], ["N", 0.3279, 0.4928, 0.7628], ["O", 0.4117, 0.4128, 0.9221], ["N", 0.3089, 0.5215, 0.8687], ["Mg", 0.6786, 0.1939, 0.6353], ["Mg", 0.8052, 0.9024, 0.7179], ["Mg", 0.0365, 0.741, 0.7444], ["N", 0.3239, 0.6601, 0.6246], ["Mg", 0.194, 0.5134, 0.7329], ["Mg", 0.2227, 0.6098, 0.7858], ["Mg", 0.3676, 0.6541, 0.832], ["O", 0.1797, 0.4639, 0.8161], ["O", 0.1833, 0.0244, 0.6614], ["O", 0.6057, 0.2027, 0.7224], ["O", 0.1786, 0.181, 0.8036], ["Mg", 0.6233, 0.918, 0.8859], ["Hf", 0.3267, 0.6878, 0.8904], ["Mg", 0.8244, 0.4897, 0.6409], ["N", 0.5068, 0.738, 0.9107], ["Mg", 0.8151, 0.5039, 0.7975], ["O", 0.004, 0.3669, 0.7166], ["O", 0.5063, 0.4971, 0.6159], ["N", 0.2264, 0.9477, 0.7157], ["Mg", 0.132, 0.6432, 0.6352], ["O", 0.7871, 0.3379, 0.7751], ["O", 0.2093, 0.3645, 0.9648], ["O", 0.1981, 0.5328, 0.9228]]}, "definitions": "The barrier for holes is the channel's valence edge less the insulator's, and that for electrons is the insulator's conduction edge less the channel's. By our own rule, the glass's valence edge passes over one filled level for every 20 anions, which in oxides usually puts it 0.2 to 0.7 eV under the highest, and with nitrogen can put it further. Its conduction edge passes over up to as many empty levels that are spread over fewer than ten atoms.", "run_times": ["r²SCAN and HSE06 on the channel's crystal (4 atoms): 11 s on 16 vCPUs (Intel Xeon).", "melt, quench and vibrations of the glass with PET-MAD, 6 runs (135 atoms): 2,556 to 2,738 s each on 4 vCPUs (AMD EPYC).", "r²SCAN relaxation of the glass in the DFT code, 6 runs (135 atoms): 140 to 1,741 s each on 16 vCPUs (AMD EPYC, Intel Xeon).", "levels of the glass in the DFT code, once with HSE06 and twice with dielectric-dependent PBE0, 6 runs (135 atoms): 454 to 996 s each on 16 vCPUs (AMD EPYC, Intel Xeon).", "melt and quench of the insulator on the channel with PET-MAD, 10 runs (313 atoms): 1,336 to 3,132 s each on 16 vCPUs (AMD EPYC).", "r²SCAN relaxation of the stack in the DFT code, 10 runs (403 atoms): 524 to 1,206 s each on 16 vCPUs (AMD EPYC, Intel Xeon)."]}